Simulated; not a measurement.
{"formula": "Hg2SO4", "space_group": "P2/c", "property": "relaxed structure and ground state", "method": {"name": "PBE0", "program": "dft", "in_general": "The crystal is relaxed with density functional theory in a plane-wave PAW code, using PBE0, a hybrid functional with a quarter of exact exchange, with spin. DFT starts from a learned potential's guess (PET-MAD or PET-OMat) where that lies near the starting structure, and from the starting structure too where the guess goes far. A few collinear magnetic orders are tried wherever a moment survives, and the relaxation keeps the starting symmetry unless such an order lowers it. All this is at 0 K, for perfectly ordered crystals, without zero-point energy, spin–orbit coupling, a Hubbard U or long-range dispersion forces. Here r²SCAN relaxes each crystal first and searches its magnetic orders. PBE0 then relaxes it again on a coarser k-mesh, and its energy is corrected to the usual mesh by the change that r²SCAN shows between the two. In HSE06, where we tested it, that leaves an error of about 2 meV per atom in an insulator, and up to 20 in a metal. Where both functionals give a crystal no moments and a gap of over 0.15 eV, and r²SCAN shows that the coarser mesh displaces its structure, that is corrected in the same way.", "caveats": ["Here k is in the reciprocal axes of the conventional cell. PBE0 is meant for wide gaps. In our tests, those that it put under 5 eV were 0.5 eV too wide on average, though ZnO's and AgCl's were a little too narrow."]}, "values": {"volume_Å3_per_atom": 17.65, "density_g_per_cm3": 6.68, "formation_energy_eV_per_atom": -1.018, "band_gap_eV": 4.08, "least_direct_gap_eV": 4.95, "magnetic_order": "none"}, "structure": {"cell": {"a": 6.277, "b": 4.615, "c": 8.542, "beta": 92.99}, "sites": [["Hg", "4g", 0.3098, 0.0736, 0.0262], ["S", "2e", 0, 0.4247, 0.25], ["O", "4g", 0.0092, 0.229, 0.1088], ["O", "4g", 0.1954, 0.4072, 0.7662]], "relaxed_in": "PBE0", "starting_structure": "a measured one from the Crystallography Open Database", "before_relaxation": {"space_group": "P2/c", "cell": {"a": 6.277, "b": 4.429, "c": 8.36, "beta": 91.7}, "sites": [["Hg", "4g", 0.3068, 0.0529, 0.0203], ["S", "2e", 0, 0.4326, 0.25], ["O", "4g", 0.0038, 0.228, 0.1058], ["O", "4g", 0.1943, 0.3901, 0.7586]]}}, "measured": ["Measured at 295 K: a = 6.277 Å, b = 4.429 Å, c = 8.360 Å and β = 91.70° (Weil, Acta Crystallographica E, 2014; COD 2239823). The relaxed volume is 6.4% larger. In the measured cell, the relaxed fractional coordinates put every atom within 0.11 Å of its measured place."], "notes_on_the_results": {"notes": ["Relaxed Hg₂SO₄: space group P2/c, 14 atoms in the primitive cell, 17.65 Å³ per atom, 6.68 g/cm³", "Neighbours: Hg has 3 O (1 at 2.17, 1 at 2.65 and 1 at 2.77 Å) and 1 Hg at 2.54 Å [HgO₃, with angles of 70, 78 and 83°; 1 more O at 3.13 Å]. S has 4 O (2 at 1.45 and 2 at 1.51 Å). O1 has 1 S at 1.51 Å and 2 Hg at 2.17 and 2.65 Å. O2 has 1 S at 1.45 Å and 1 Hg at 2.77 Å (S–O–Hg 124°).", "The strongest bonds, judged by their lengths, form chains, and the shortest contact between those is Hg–O at 2.65 Å.", "Formation energy: −1.018 eV per atom, from bcc Hg (space group Im-3m; PBE0 puts this form 18 meV per atom lower than α-Hg), orthorhombic S₈ (space group Fddd) and O₂ molecules.", "Magnetism: no moments.", "r²SCAN had relaxed the crystal to 16.91 Å³ per atom.", "Band gap (PBE0): 4.08 eV, indirect, from the zone-boundary point k = (0.5, 0.5, 0) to the zone-boundary point k = (0.5, 0, 0). The least direct gap is 4.95 eV, at the zone-boundary point k = (0.5, 0.5, 0). On this structure r²SCAN's gap is 2.61 eV, and its least direct gap is 3.30 eV. Here k is in the reciprocal axes of the conventional cell. PBE0 is meant for wide gaps. In our tests, those that it put under 5 eV were 0.5 eV too wide on average, though ZnO's and AgCl's were a little too narrow."]}, "run_times": {"this_calculation": ["r²SCAN single point, 3 runs (14 atoms): from 5 s (30 k-points) to 12 s (144 k-points) on 4 vCPUs (AMD EPYC), summing to 27 s.", "r²SCAN relaxation, 2 runs (14 atoms): 7 s (168 k-points, 2 steps) and 9 s (48 k-points, 8 steps) on 16 vCPUs (AMD EPYC).", "PBE0 relaxation (14 atoms, 30 k-points, 9 steps): 54 s on 16 vCPUs (AMD EPYC).", "r²SCAN single point with band energies (14 atoms, 48 k-points, bands at 94 k-points): 17 s on 16 vCPUs (AMD EPYC).", "r²SCAN single point with band energies, 2 runs (14 atoms, 48 k-points): 6 s (bands at 10 k-points) and 7 s (bands at 19 k-points) on 4 vCPUs (AMD EPYC).", "PBE0 single point with band energies (14 atoms, 48 k-points, bands at 2 k-points): 31 s on 16 vCPUs (AMD EPYC).", "Together these used 34 vCPU-minutes."]}}